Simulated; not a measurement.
{"formula": "C18H17NO4", "space_group": "P-1", "property": "Bader charges", "method": {"name": "r²SCAN+rVV10, with Bader's analysis of the density", "program": "our DFT code", "known_error": "In our tests on over 100 crystals, our DFT code's and VASP's mean charges of an element differed by 0.01 e in the median, and by about 0.3 e at most, in perchlorates, where our DFT code's match a calculation with all the electrons."}, "notes": ["Sites are numbered by element in the order of the structure's list, and are given only where an element's atoms differ by 0.05 e or more.", "A Bader charge is not an oxidation state: in a salt it's usually smaller, and in an alloy it also counts how the atoms share the space.", "Our own script averages the atoms' charges, and gives any maximum of the density on a bond between two like atoms of a non-metal or metalloid to those atoms.", "The remaining notes are on the crystal's structure and ground state.", "In a crystal of molecules, the gap in r²SCAN+rVV10 was typically 35 to 45% narrower than by G₀W₀ in our tests."], "structure": {"cell": {"a": 7.335, "b": 9.71, "c": 11.217, "alpha": 92.06, "beta": 98.57, "gamma": 109.35}, "sites": [["C", "2i", 0.0122, 0.3919, 0.1667], ["C", "2i", 0.0377, 0.3734, 0.2908], ["C", "2i", 0.0661, 0.7739, 0.541], ["C", "2i", 0.073, 0.3263, 0.5397], ["C", "2i", 0.0904, 0.753, 0.6675], ["C", "2i", 0.1357, 0.7108, 0.9137], ["C", "2i", 0.1862, 0.4779, 0.3784], ["C", "2i", 0.1663, 0.0329, 0.1711], ["C", "2i", 0.2406, 0.8555, 0.7505], ["C", "2i", 0.2091, 0.0322, 0.3066], ["C", "2i", 0.263, 0.8345, 0.8723], ["C", "2i", 0.2528, 0.3453, 0.9141], ["C", "2i", 0.335, 0.6093, 0.3731], ["C", "2i", 0.343, 0.5625, 0.57], ["C", "2i", 0.3883, 0.6831, 0.2643], ["C", "2i", 0.3837, 0.2694, 0.872], ["C", "2i", 0.4321, 0.6619, 0.4934], ["C", "2i", 0.4158, 0.1957, 0.472], ["H", "2i", 0.0988, 0.3171, 0.6359], ["H", "2i", 0.1083, 0.4877, 0.1332], ["H", "2i", 0.0694, 0.9247, 0.1307], ["H", "2i", 0.0773, 0.0114, 0.3476], ["H", "2i", 0.1625, 0.8723, 0.5112], ["H", "2i", 0.1529, 0.697, 1.0097], ["H", "2i", 0.0961, 0.1132, 0.1461], ["H", "2i", 0.1208, 0.3284, 0.8475], ["H", "2i", 0.2071, 0.3021, 0.9974], ["H", "2i", 0.2781, 0.9515, 0.3329], ["H", "2i", 0.3376, 0.9508, 0.7165], ["H", "2i", 0.3307, 0.4632, 0.9327], ["H", "2i", 0.3018, 0.0586, 0.1337], ["H", "2i", 0.3066, 0.1524, 0.8465], ["H", "2i", 0.378, 0.9143, 0.9364], ["H", "2i", 0.3723, 0.5634, 0.667], ["H", "2i", 0.5113, 0.2819, 0.9409], ["O", "2i", 0.297, 0.7494, 0.2062], ["O", "2i", 0.3451, 0.1765, 0.3532], ["O", "2i", 0.3625, 0.1039, 0.5427], ["O", "2i", 0.4509, 0.3361, 0.7657], ["N", "2i", 0.1962, 0.4514, 0.5008]], "relaxed_in": "r²SCAN+rVV10", "starting_structure": "a measured one from the Crystallography Open Database"}, "values": {"mean_charges_e": {"C": 0.29, "H": 0.06, "O": -1.19, "N": -1.38}, "charges_of_unlike_sites_e": {"C1": -0.04, "C2": 0.01, "C3": 0.03, "C4": 0.35, "C5": -0.01, "C6": -0.05, "C7": 0.35, "C8": 0.0, "C9": -0.04, "C10": 0.43, "C11": -0.05, "C12": -0.01, "C13": 0.0, "C14": 0.42, "C15": 1.66, "C16": 0.43, "C17": 0.03, "C18": 1.64, "H1": 0.1, "H2": 0.05, "H3": 0.03, "H4": 0.04, "H5": 0.13, "H6": 0.08, "H7": 0.02, "H8": 0.03, "H9": 0.04, "H10": 0.07, "H11": 0.09, "H12": 0.02, "H13": 0.01, "H14": 0.05, "H15": 0.03, "H16": 0.13, "H17": 0.05, "O1": -1.23, "O2": -1.15, "O3": -1.24, "O4": -1.14}, "mean_basin_volumes_Å3": {"C": 9.4, "H": 6.8, "O": 16.1, "N": 10.4}}, "ground_state": {"method": "r²SCAN+rVV10", "program": "our DFT code", "energy_above_hull_meV_per_atom": 185, "magnetic_order": "none"}, "notes_on_the_results": {"notes": ["The basins leave out 3% of the cell, where the density is under 0.001 electrons per bohr³.", "The remaining notes are on the crystal's structure and ground state.", "Its volume ends 7% smaller than in the measured structure from which it began. The calculation leaves out thermal and zero-point expansion."]}, "run_times": {"this_property": ["Our DFT code, r²SCAN+rVV10 single point with Bader charges (80 atoms, 60 k-points): 76 s on 16 vCPUs (Intel Xeon)."]}}